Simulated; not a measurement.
{"formula": "C17H12Mn2O5", "space_group": "Pmn2_1", "property": "effective masses", "method": {"name": "r²SCAN+rVV10 without spin–orbit coupling or phonons, as the bare bands' conductivity masses, averaged over each edge's carriers at 300 K", "program": "The DFT code and BoltzTraP2 26.3.1"}, "notes": ["A carrier's mass is the harmonic mean over directions.", "The distance to the next band is the least at one k-point, among the states within 0.1 eV of the edge.", "A density-of-states mass gives the effective density of states at 300 K, and can lie under the conductivity mass where a band isn't parabolic.", "Values are capped at 50 mₑ. A heavier mass is only rough, and the interpolation's noise can make it far too light.", "Coordinates of k are in the reciprocal axes of the conventional cell.", "The remaining notes are on the crystal's structure and ground state.", "In a crystal of molecules, the gap in r²SCAN+rVV10 was typically 35 to 45% narrower than by G₀W₀ in our tests."], "values": {"electron_mass_mₑ": 16, "electron_masses_by_direction_mₑ": {"along b": 6.2, "along c": 43, "along a": "over 50"}, "electron_density_of_states_mass_mₑ": 13, "effective_density_of_conduction_states_at_300_K_per_cm3": 1.1e+21, "conduction_bottom_at": "Γ", "distance_to_the_next_conduction_band_eV": 0.0, "hole_mass_mₑ": "over 50", "hole_masses_by_direction_mₑ": {"along c": "over 50", "along a": "over 50", "along b": "over 50"}, "hole_density_of_states_mass_mₑ": 23, "effective_density_of_valence_states_at_300_K_per_cm3": 2.7e+21, "valence_top_at": "near k = (0, 0.23, 0)", "distance_to_the_next_valence_band_eV": 0.0}, "structure": {"cell": {"a": 12.666, "b": 6.871, "c": 8.159}, "sites": [["Mn", "2a", 0, 0.0064, -0.0041], ["Mn", "2a", 0, 0.8323, 0.3243], ["H", "4b", 0.097, 0.5215, 0.5165], ["H", "4b", 0.1, 0.8227, 0.7232], ["H", "4b", 0.1932, 0.7684, 0.9834], ["H", "4b", 0.2307, 0.4793, 0.6861], ["H", "4b", 0.2594, 0.5887, 0.3938], ["H", "4b", 0.2595, 0.7685, 0.2395], ["C", "2a", 0, 0.1855, 0.8409], ["C", "4b", 0.056, 0.7844, 0.8321], ["C", "4b", 0.0554, 0.5571, 0.4047], ["C", "4b", 0.0573, 0.6605, 0.1204], ["C", "4b", 0.0932, 0.9786, 0.4253], ["C", "4b", 0.1069, 0.1269, 0.0957], ["C", "4b", 0.1084, 0.7503, 0.9802], ["C", "4b", 0.114, 0.6065, 0.2622], ["C", "4b", 0.2319, 0.6226, 0.2706], ["O", "2a", 0, 0.3135, 0.7488], ["O", "4b", 0.1514, 0.0762, 0.4989], ["O", "4b", 0.181, 0.2024, 0.1482]], "relaxed_in": "r²SCAN+rVV10", "starting_structure": "a measured one from the Crystallography Open Database"}, "ground_state": {"method": "r²SCAN+rVV10", "program": "dft", "energy_above_hull_meV_per_atom": 300, "magnetic_order": "none"}, "notes_on_the_results": {"notes": ["Electrons, whose edge lies at Γ: 6.23 mₑ along b, 42.6 along c and 160 along a, with a harmonic mean of 15.8. Their density-of-states mass, with all bands and valleys, is 12.7 mₑ. At the edge's own wavevector, the next band lies 0.01 eV higher. Among the states within 0.1 eV of the edge, that vertical distance falls to zero.", "The valence band comes within 0.02 eV of its top at Γ too.", "Holes, whose edge lies at a point near k = (0, 0.23, 0): 79 mₑ along c, 97 along a and 270 along b, with a harmonic mean of 110. Their band comes within 0.02 eV of that edge at Γ, where the gap counts as direct. Their density-of-states mass, with all bands and valleys, is 22.9 mₑ. At the edge's own wavevector, the next band lies 0.03 eV lower. Among the states within 0.1 eV of the edge, that vertical distance falls to zero.", "The interpolation failed our checks on a uniform k-mesh of 90 points, so these masses are from one of 224, with any finer points near the band edges.", "The remaining notes are on the crystal's structure and ground state.", "Its volume ends 7% smaller than in the measured structure from which it began. The calculation leaves out thermal and zero-point expansion."], "on_the_method": {"known_error": "We have no test on crystals of molecules or on bands as narrow as its electrons' and holes', whose masses depend strongly on the functional, and whose real carriers often hop as small polarons."}}, "run_times": {"this_property": ["r²SCAN+rVV10 single point with band energies, 10 runs (72 atoms, 18 k-points): from 11 s (bands at 2 k-points) to 4.6 min (bands at 320 k-points) on 16 vCPUs, summing to 20 min.", "BoltzTraP2, band interpolation and Boltzmann transport, 2 runs (72 atoms, 10 bands): 3 s (60 irreducible k-points) and 4 s (237 irreducible k-points) on 4 vCPUs (AMD EPYC).", "Together these used 5.4 vCPU-hours."]}}